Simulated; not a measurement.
{"formula": "Ag4Te", "space_group": "I4/m", "property": "relaxed structure and formation energy", "method": {"name": "r²SCAN", "program": "dft", "known_error": "On compounds other than oxides and halides in our tests, it missed measured formation enthalpies by 0.06 eV per atom and volumes by 1.6% on average. Its competing phases and elements may have used any of our builds. Put on one zero, their energies agreed within 0.13 meV per atom in nine of ten, but about one magnetic run in fifty ended in another state."}, "notes": ["A learned potential took the relaxation's first steps, and DFT finished it. No distortion of lower symmetry was looked for, except any that an order of spins or orbitals brings, so the crystal may be unstable against one.", "The values with spin–orbit coupling rest on a further run, with no atom moved. All the others leave it out.", "The hull is built from a list of measured and predicted phases of these elements, in the same method. Most of those were relaxed by a learned potential and then loosely by DFT, which in a few left the potential's cell as it was.", "In our tests the cohesive energies of 22 transition metals missed by 0.4 eV per atom on average, and a compound carries its elements' errors in proportion.", "The states at the Fermi level are averaged over about 0.1 eV.", "The formation energy is relative to fcc Ag and trigonal Te.", "Our list of phases has no other structure of this formula, so none was compared."], "structure": {"cell": {"a": 6.913, "c": 4.147}, "sites": [["Ag", "8h", 0.1854, 0.405, 0], ["Te", "2a", 0, 0, 0]], "relaxed_in": "r²SCAN", "before_relaxation": {"source": "a calculated one from the Alexandria database", "space_group": "I4/m", "cell": {"a": 6.905, "c": 4.239}, "sites": [["Ag", "8h", 0.1887, 0.4041, 0], ["Te", "2a", 0, 0, 0]]}}, "values": {"formation_energy_eV_per_atom": 0.036, "energy_above_hull_meV_per_atom": 98, "cohesive_energy_eV_per_atom": 2.71, "band_gap_eV": 0.0, "states_at_fermi_level_per_eV_per_atom": 0.14, "unenhanced_sommerfeld_coefficient_mJ_per_K2_per_mol_of_atoms": 0.34, "density_g_per_cm3": 9.37, "volume_Å3_per_atom": 19.82, "magnetic_order": "none", "formation_energy_with_spin_orbit_eV_per_atom": 0.04, "band_gap_with_spin_orbit_eV": 0.0, "states_at_fermi_level_with_spin_orbit_per_eV_per_atom": 0.14, "dimensions_of_bonding": 3, "is_polar": false, "nearest_neighbours_Å": {"Ag–Ag": 2.88, "Ag–Te": 3.08}, "neighbours": {"Ag": "9 Ag at 2.88 to 3.21 Å and 3 Te at 3.08 Å", "Te": "12 Ag at 3.08 Å [TeAg₁₂ cuboctahedron]"}, "lowest_mixture_of_other_formulas": [{"formula": "Ag2Te", "space_group": "P2_1/c", "share_of_atoms": 0.6, "formation_energy_eV_per_atom": -0.103, "structure_is_from": "our own calculations"}, {"formula": "Ag", "share_of_atoms": 0.4}], "energy_above_that_mixture_meV_per_atom": 98}, "notes_on_the_results": {"notes": ["Through its 3 Te, Ag shares edges with 5 Ag, and corners with 23 Ag (Ag–Te–Ag 56 to 180°).", "No lower state came from starting with parallel spins.", "Its electrons could fill whole bands, but these overlap the next by at least 1.22 eV."]}, "run_times": {"relaxation_and_ground_state": ["The learned potential PET-MAD, first guess at the structure, which DFT may not use (5 atoms): 10 s on 4 vCPUs (AMD EPYC).", "r²SCAN single point, 5 runs (5 atoms): from 6 s (320 k-points, light settings) to 13 s (864 k-points) on 4 vCPUs (AMD EPYC), summing to 47 s.", "r²SCAN relaxation (5 atoms, 384 k-points, 5 steps): 13 s on 4 vCPUs (AMD EPYC).", "r²SCAN single point with band energies (5 atoms, 500 k-points, bands at 282 k-points): 14 s on 4 vCPUs (AMD EPYC).", "r²SCAN single point with density of states (5 atoms, 7×7×7 k-mesh, 14×14×14 k-mesh for the density of states): 13 s on 4 vCPUs (AMD EPYC).", "r²SCAN+SOC single point with density of states (5 atoms, 7×7×7 k-mesh, 14×14×14 k-mesh for the density of states): 20 s on 16 vCPUs (AMD EPYC).", "Together these used 12 vCPU-minutes."]}}